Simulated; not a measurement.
{"formula": "AgInO2", "space_group": "R-3m", "property": "the gap and the moments in a hybrid functional", "method": {"name": "a hybrid functional, starting from the crystal as relaxed in r²SCAN", "program": "dft", "settings": {"hybrid": "PBE0"}, "run_in": "PBE0", "as_run": ["The DFT code calculated the crystal as relaxed in r²SCAN, with no atom moved, in PBE0, which has 25% exact exchange at every range, with the rest of exchange and correlation from PBE."], "in_general": "Bands and any moments are made self-consistent in the hybrid from the ground state's magnetic order, with atoms held and without spin–orbit coupling. The less a crystal screens, the more exact exchange it needs. In our tests against 125 nonmagnetic solids' measured gaps, HSE06 was mostly nearer where PBE0 gave under 5 eV, which averaged 0.5 too wide. PBE0 was nearer above. Beyond 6.5 eV both fell short. The DFT code gives the levels and the moments, and our own scripts find the band edges among them."}, "notes": ["The DFT code calculated the crystal as relaxed in r²SCAN, with no atom moved, in PBE0, which has 25% exact exchange at every range, with the rest of exchange and correlation from PBE."], "values": {"band_gap_by_PBE0_in_eV": 2.32}, "structure": {"cell": {"a": 3.284, "c": 18.951}, "sites": [["Ag", "3a", 0, 0, 0], ["In", "3b", 0, 0, 0.5], ["O", "6c", 0, 0, 0.11]], "relaxed_in": "r²SCAN", "starting_structure": "a measured one from the Crystallography Open Database"}, "notes_on_the_results": {"notes": ["Band gap (PBE0): 2.32 eV, indirect, from a point near k = (0.16, 0.42, 1) to Γ. The least direct gap is 3.24 eV, at Γ. r²SCAN's own gap is 0.73 eV, and its least direct gap is 1.51 eV. Here k is in the reciprocal axes of the conventional cell."]}, "run_times": {"this_calculation": ["PBE0 single point (4 atoms, 256 k-points): 6 s on 16 vCPUs (AMD EPYC).", "PBE0 single point with band energies (4 atoms, 256 k-points, bands at 3 k-points): 8 s on 16 vCPUs (AMD EPYC).", "Together these used 3.7 vCPU-minutes."]}}